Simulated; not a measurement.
{"formula": "SrMnTeO6", "space_group": "P312", "property": "band gap", "method": {"name": "HSE06, without phonons or spin–orbit coupling, but for the values that name the coupling", "program": "dft", "known_error": "In our tests on 44 magnetic insulators of 3d metals, HSE06 missed the measured gap, mostly an edge of absorption, by 0.7 eV on average, and was usually too wide."}, "notes": ["Whether the gap is direct is judged in the zone of the magnetic cell, which is 4 times as large as the crystal's primitive cell and folds its bands.", "Excitations within a partly filled d shell can absorb light far below this gap.", "That is with the moments along c, and is only an estimate, since a magnet's band edges may be other states in the two methods.", "The remaining notes are on the crystal's structure and ground state.", "r²SCAN+U can choose the wrong magnetic order, or give one to a crystal that really has none."], "structure": {"cell": {"a": 5.084, "c": 5.42}, "sites": [["Sr", "1a", 0, 0, 0], ["Mn", "1d", "1/3", "2/3", 0.5], ["Te", "1f", "2/3", "1/3", 0.5], ["O", "6l", 0.0029, 0.3803, 0.6977]], "relaxed_in": "r²SCAN+U (U = 1.7 eV on Mn)", "starting_structure": "a calculated one from the Alexandria database"}, "values": {"band_gap_eV": 4.25, "gap_type": "indirect", "least_direct_gap_eV": 4.29, "band_gap_with_spin_orbit_eV": 4.25, "sizes_of_the_largest_moments_within_atomic_spheres_μB": {"Mn": 2.64}}, "ground_state": {"method": "r²SCAN+U", "program": "dft", "energy_above_hull_meV_per_atom": 0, "band_gap_eV": 2.99, "band_gap_with_spin_orbit_eV": 2.98, "magnetic_order": "antiferromagnetic"}, "notes_on_the_results": {"notes": ["Spin–orbit coupling doesn't change the gap in r²SCAN+U on this structure, and so is taken not to change HSE06's."]}, "run_times": {"this_property": ["HSE06 single point with band energies (36 atoms, 16 k-points, bands at 3 k-points, spin-polarised): 2.9 min on 16 vCPUs (Intel Xeon)."]}}